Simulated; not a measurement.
{"series": "Atoms on a site of S, beside a vacancy on a site of S across the layer, in monolayer MoS₂", "what_changes": "what is put in", "about": "These values are gathered from the members' own records, and the series may have further members that aren't given here. A pair of members is compared in the methods that have both. The methods disagree on it if two put it in opposite orders, each by more than any stated margin, and it's otherwise too close to tell if one is within that margin. Signs are counted likewise. A percentage is null where the mean size is within the margin. Agreement between methods doesn't show that they're right.", "quantities": [{"quantity": "the neutral defect's formation energy, with every element from its own phase, in eV", "methods_and_checks": ["Plane-wave DFT, of single defects or pairs in free-standing monolayers, in cells of 72 to 252 sites at Γ, with no spin–orbit coupling. Each charge's lowest shape and spin was searched for, and charged cells are corrected to a lone defect. HSE06, r²SCAN+rVV10 and rev-vdW-DF2 are relaxed on their own lattices. The screened hybrid, whose exact exchange follows the sheet's screening, is a single point on HSE06's structure. X_Y is X on a site of Y, v a vacancy, ad an adatom and i an interstitial. The levels missed their lab check, by about 15% of the gap against 12 that were measured on substrates, and ordered those no better than chance. HSE06's type of doping was right in 24 of 26 cases. No formation energy was checked against a measurement."], "members": [{"member": "v_S–v_S(across)", "HSE06": 5.78, "r²SCAN+rVV10": 5.84, "rev-vdW-DF2": 5.58}, {"member": "H_S–v_S(across)", "HSE06": 5.28, "r²SCAN+rVV10": 5.37, "rev-vdW-DF2": 5.27}, {"member": "C_S–v_S(across)", "HSE06": 5.57, "r²SCAN+rVV10": 5.56, "rev-vdW-DF2": 5.44}, {"member": "N_S–v_S(across)", "HSE06": 4.18, "r²SCAN+rVV10": 3.96, "rev-vdW-DF2": 3.94}, {"member": "O_S–v_S(across)", "HSE06": 1.82, "r²SCAN+rVV10": 1.54, "rev-vdW-DF2": 1.37}, {"member": "F_S–v_S(across)", "HSE06": 2.26, "r²SCAN+rVV10": 2.0, "rev-vdW-DF2": 2.13}, {"member": "Si_S–v_S(across)", "HSE06": 6.37, "r²SCAN+rVV10": 6.46, "rev-vdW-DF2": 6.19}, {"member": "P_S–v_S(across)", "HSE06": 4.75, "r²SCAN+rVV10": 4.83, "rev-vdW-DF2": 4.7}, {"member": "Cl_S–v_S(across)", "HSE06": 3.57, "r²SCAN+rVV10": 3.37, "rev-vdW-DF2": 3.4}, {"member": "As_S–v_S(across)", "HSE06": 5.11, "r²SCAN+rVV10": 5.21, "rev-vdW-DF2": 5.11}, {"member": "Se_S–v_S(across)", "HSE06": 3.31, "r²SCAN+rVV10": 3.41, "rev-vdW-DF2": 3.32}, {"member": "Br_S–v_S(across)", "HSE06": 4.06, "r²SCAN+rVV10": 4.15, "rev-vdW-DF2": 4.17}, {"member": "Mo_S–v_S(across)", "note": "At the charge 0, r²SCAN+rVV10 has another shape or spin than HSE06, and rev-vdW-DF2 starts from that.", "HSE06": 8.0, "r²SCAN+rVV10": 8.29, "rev-vdW-DF2": 7.99}, {"member": "Te_S–v_S(across)", "HSE06": 4.13, "r²SCAN+rVV10": 4.26, "rev-vdW-DF2": 4.11}], "agreement": {"margin": 0.1, "all methods": {"on_each_member's_sign": {"agree": 14, "disagree": 0}, "on_each_pair's_order": {"agree": 87, "disagree": 1, "too_close_to_tell": 3}}, "r²SCAN+rVV10 against HSE06": {"on_each_member's_sign": {"agree": 14, "disagree": 0}, "on_each_pair's_order": {"agree": 87, "disagree": 1, "too_close_to_tell": 3}, "mean_difference": 0.00429, "mean_absolute_difference_as_percent_of_the_mean_size": 3.1, "mean_absolute_difference_in_changes_between_members_as_percent_of_their_mean_size": 10.1}, "rev-vdW-DF2 against HSE06": {"on_each_member's_sign": {"agree": 14, "disagree": 0}, "on_each_pair's_order": {"agree": 87, "disagree": 1, "too_close_to_tell": 3}, "mean_difference": -0.105, "mean_absolute_difference_as_percent_of_the_mean_size": 2.7, "mean_absolute_difference_in_changes_between_members_as_percent_of_their_mean_size": 8.3}}}, {"quantity": "the (+1/0) level, in eV above the middle of each method's own gap", "methods_and_checks": ["Plane-wave DFT, of single defects or pairs in free-standing monolayers, in cells of 72 to 252 sites at Γ, with no spin–orbit coupling. Each charge's lowest shape and spin was searched for, and charged cells are corrected to a lone defect. HSE06, r²SCAN+rVV10 and rev-vdW-DF2 are relaxed on their own lattices. The screened hybrid, whose exact exchange follows the sheet's screening, is a single point on HSE06's structure. X_Y is X on a site of Y, v a vacancy, ad an adatom and i an interstitial. The levels missed their lab check, by about 15% of the gap against 12 that were measured on substrates, and ordered those no better than chance. HSE06's type of doping was right in 24 of 26 cases. No formation energy was checked against a measurement."], "members": [{"member": "v_S–v_S(across)", "note": "HSE06's gap is 2.22 eV.", "HSE06": -1.21, "screened hybrid": -1.22, "r²SCAN+rVV10": -1.2}, {"member": "H_S–v_S(across)", "note": "HSE06's gap is 2.22 eV.", "HSE06": -0.46, "screened hybrid": -0.42, "r²SCAN+rVV10": -0.44, "rev-vdW-DF2": -0.39}, {"member": "C_S–v_S(across)", "note": "HSE06's gap is 2.22 eV.", "HSE06": -1.23, "screened hybrid": -1.18, "r²SCAN+rVV10": -1.12, "rev-vdW-DF2": -1.14}, {"member": "N_S–v_S(across)", "note": "HSE06's gap is 2.22 eV.", "HSE06": -0.38, "screened hybrid": -0.35, "r²SCAN+rVV10": -0.36, "rev-vdW-DF2": -0.31}, {"member": "O_S–v_S(across)", "note": "HSE06's gap is 2.22 eV.", "HSE06": -1.04, "screened hybrid": -1.05, "r²SCAN+rVV10": -1.02, "rev-vdW-DF2": -1.08}, {"member": "F_S–v_S(across)", "note": "HSE06's gap is 2.22 eV.", "HSE06": -0.33, "screened hybrid": -0.28, "r²SCAN+rVV10": -0.28, "rev-vdW-DF2": -0.21}, {"member": "Si_S–v_S(across)", "note": "HSE06's gap is 2.22 eV.", "HSE06": -1.23, "screened hybrid": -1.22, "r²SCAN+rVV10": -1.12, "rev-vdW-DF2": -1.17}, {"member": "P_S–v_S(across)", "note": "HSE06's gap is 2.22 eV.", "HSE06": -0.9, "screened hybrid": -0.91, "r²SCAN+rVV10": -0.83, "rev-vdW-DF2": -0.85}, {"member": "Cl_S–v_S(across)", "note": "HSE06's gap is 2.22 eV.", "HSE06": -0.36, "screened hybrid": -0.3, "r²SCAN+rVV10": -0.3, "rev-vdW-DF2": -0.23}, {"member": "As_S–v_S(across)", "note": "HSE06's gap is 2.22 eV.", "HSE06": -1.17, "screened hybrid": -1.18, "r²SCAN+rVV10": -1.1, "rev-vdW-DF2": -1.11}, {"member": "Se_S–v_S(across)", "note": "HSE06's gap is 2.22 eV.", "HSE06": -1.24, "screened hybrid": -1.22}, {"member": "Br_S–v_S(across)", "note": "HSE06's gap is 2.22 eV.", "HSE06": -0.37, "screened hybrid": -0.31, "r²SCAN+rVV10": -0.31, "rev-vdW-DF2": -0.23}, {"member": "Mo_S–v_S(across)", "note": "HSE06's gap is 2.22 eV. At the charge 0, r²SCAN+rVV10 has another shape or spin than HSE06, and rev-vdW-DF2 starts from that.", "HSE06": -0.59, "screened hybrid": -0.53, "r²SCAN+rVV10": -0.54, "rev-vdW-DF2": -0.59}, {"member": "Te_S–v_S(across)", "note": "HSE06's gap is 2.22 eV.", "HSE06": -1.2, "screened hybrid": -1.19, "r²SCAN+rVV10": -1.11, "rev-vdW-DF2": -1.15}], "agreement": {"margin": 0.1, "all methods": {"on_each_member's_sign": {"agree": 14, "disagree": 0}, "on_each_pair's_order": {"agree": 62, "disagree": 0, "too_close_to_tell": 29}}, "screened hybrid against HSE06": {"on_each_member's_sign": {"agree": 14, "disagree": 0}, "on_each_pair's_order": {"agree": 67, "disagree": 0, "too_close_to_tell": 24}, "mean_difference": 0.025, "mean_absolute_difference_as_percent_of_the_mean_size": 3.7, "mean_absolute_difference_in_changes_between_members_as_percent_of_their_mean_size": 7.5}, "r²SCAN+rVV10 against HSE06": {"on_each_member's_sign": {"agree": 13, "disagree": 0}, "on_each_pair's_order": {"agree": 54, "disagree": 0, "too_close_to_tell": 24}, "mean_difference": 0.0569, "mean_absolute_difference_as_percent_of_the_mean_size": 7.1, "mean_absolute_difference_in_changes_between_members_as_percent_of_their_mean_size": 8.8}, "rev-vdW-DF2 against HSE06": {"on_each_member's_sign": {"agree": 12, "disagree": 0}, "on_each_pair's_order": {"agree": 47, "disagree": 0, "too_close_to_tell": 19}, "mean_difference": 0.0667, "mean_absolute_difference_as_percent_of_the_mean_size": 9.5, "mean_absolute_difference_in_changes_between_members_as_percent_of_their_mean_size": 13.1}}}, {"quantity": "the (0/-1) level, in eV above the middle of each method's own gap", "methods_and_checks": ["Plane-wave DFT, of single defects or pairs in free-standing monolayers, in cells of 72 to 252 sites at Γ, with no spin–orbit coupling. Each charge's lowest shape and spin was searched for, and charged cells are corrected to a lone defect. HSE06, r²SCAN+rVV10 and rev-vdW-DF2 are relaxed on their own lattices. The screened hybrid, whose exact exchange follows the sheet's screening, is a single point on HSE06's structure. X_Y is X on a site of Y, v a vacancy, ad an adatom and i an interstitial. The levels missed their lab check, by about 15% of the gap against 12 that were measured on substrates, and ordered those no better than chance. HSE06's type of doping was right in 24 of 26 cases. No formation energy was checked against a measurement."], "members": [{"member": "v_S–v_S(across)", "note": "HSE06's gap is 2.22 eV.", "HSE06": 0.62, "screened hybrid": 0.65, "r²SCAN+rVV10": 0.63, "rev-vdW-DF2": 0.67}, {"member": "H_S–v_S(across)", "note": "HSE06's gap is 2.22 eV. At the charge -1, r²SCAN+rVV10 has another shape or spin than HSE06, and rev-vdW-DF2 starts from that.", "HSE06": 0.62, "screened hybrid": 0.67, "r²SCAN+rVV10": 0.61, "rev-vdW-DF2": 0.53}, {"member": "C_S–v_S(across)", "note": "HSE06's gap is 2.22 eV.", "HSE06": 0.66, "screened hybrid": 0.68, "r²SCAN+rVV10": 0.66, "rev-vdW-DF2": 0.7}, {"member": "N_S–v_S(across)", "note": "HSE06's gap is 2.22 eV.", "HSE06": 0.51, "screened hybrid": 0.56, "r²SCAN+rVV10": 0.56, "rev-vdW-DF2": 0.65}, {"member": "O_S–v_S(across)", "note": "HSE06's gap is 2.22 eV.", "HSE06": 0.66, "screened hybrid": 0.7, "r²SCAN+rVV10": 0.69, "rev-vdW-DF2": 0.75}, {"member": "F_S–v_S(across)", "note": "HSE06's gap is 2.22 eV.", "HSE06": 0.74, "screened hybrid": 0.8, "r²SCAN+rVV10": 0.79, "rev-vdW-DF2": 0.84}, {"member": "Si_S–v_S(across)", "note": "HSE06's gap is 2.22 eV.", "HSE06": 0.37, "screened hybrid": 0.32, "r²SCAN+rVV10": 0.38, "rev-vdW-DF2": 0.4}, {"member": "P_S–v_S(across)", "note": "HSE06's gap is 2.22 eV.", "HSE06": 0.04, "screened hybrid": 0.04, "r²SCAN+rVV10": 0.07, "rev-vdW-DF2": -0.03}, {"member": "Cl_S–v_S(across)", "note": "HSE06's gap is 2.22 eV.", "HSE06": 0.7, "screened hybrid": 0.76, "r²SCAN+rVV10": 0.74, "rev-vdW-DF2": 0.81}, {"member": "As_S–v_S(across)", "note": "HSE06's gap is 2.22 eV.", "HSE06": -0.16, "screened hybrid": -0.17, "r²SCAN+rVV10": -0.14, "rev-vdW-DF2": -0.23}, {"member": "Se_S–v_S(across)", "note": "HSE06's gap is 2.22 eV.", "HSE06": 0.63, "screened hybrid": 0.68, "r²SCAN+rVV10": 0.67, "rev-vdW-DF2": 0.74}, {"member": "Br_S–v_S(across)", "note": "HSE06's gap is 2.22 eV.", "HSE06": 0.69, "screened hybrid": 0.75, "r²SCAN+rVV10": 0.74, "rev-vdW-DF2": 0.8}, {"member": "Mo_S–v_S(across)", "note": "HSE06's gap is 2.22 eV. At the charge 0, r²SCAN+rVV10 has another shape or spin than HSE06, and rev-vdW-DF2 starts from that. At the charge -1, r²SCAN+rVV10 has another shape or spin than HSE06, and rev-vdW-DF2 starts from that.", "HSE06": 0.73, "screened hybrid": 0.77, "r²SCAN+rVV10": 0.72, "rev-vdW-DF2": 1.0}, {"member": "Te_S–v_S(across)", "note": "HSE06's gap is 2.22 eV.", "HSE06": 0.62, "screened hybrid": 0.67, "r²SCAN+rVV10": 0.66, "rev-vdW-DF2": 0.74}], "agreement": {"margin": 0.1, "all methods": {"on_each_member's_sign": {"agree": 13, "disagree": 0, "too_close_to_tell": 1}, "on_each_pair's_order": {"agree": 42, "disagree": 1, "too_close_to_tell": 48}}, "screened hybrid against HSE06": {"on_each_member's_sign": {"agree": 13, "disagree": 0, "too_close_to_tell": 1}, "on_each_pair's_order": {"agree": 50, "disagree": 0, "too_close_to_tell": 41}, "mean_difference": 0.0321, "mean_absolute_difference_as_percent_of_the_mean_size": 7.4, "mean_absolute_difference_in_changes_between_members_as_percent_of_their_mean_size": 13.0}, "r²SCAN+rVV10 against HSE06": {"on_each_member's_sign": {"agree": 13, "disagree": 0, "too_close_to_tell": 1}, "on_each_pair's_order": {"agree": 47, "disagree": 0, "too_close_to_tell": 44}, "mean_difference": 0.025, "mean_absolute_difference_as_percent_of_the_mean_size": 5.0, "mean_absolute_difference_in_changes_between_members_as_percent_of_their_mean_size": 9.7}, "rev-vdW-DF2 against HSE06": {"on_each_member's_sign": {"agree": 13, "disagree": 0, "too_close_to_tell": 1}, "on_each_pair's_order": {"agree": 45, "disagree": 1, "too_close_to_tell": 45}, "mean_difference": 0.0671, "mean_absolute_difference_as_percent_of_the_mean_size": 18.1, "mean_absolute_difference_in_changes_between_members_as_percent_of_their_mean_size": 41.1}}}]}